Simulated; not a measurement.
{"material": "amorphous Sr₀.₆Ti₀.₄O₁.₄ on 4H-SiC", "family": "amorphous insulators on GaN and silicon carbide", "design": {"channel": "4H-SiC", "host": "Sr", "guest": "Ti", "share": 0.4, "nitrogen": 0}, "what": "one periodic stack of amorphous Sr₀.₆Ti₀.₄O₁.₄ and 4H-SiC(0001), with two interfaces", "formula": "Sr24Ti16C120H24O68Si120", "method": "Quenched from the melt with the learned potential PET-MAD, and partly relaxed in r²SCAN with the channel's inner planes held. The barriers use this stack's line-up, HSE06 edges for the channel, and dielectric-dependent PBE0 edges for the vibrating glass. The channel is two mirrored halves, whose backs are capped with hydrogen and face each other across a gap.", "check_against_measurements": {"summary": "Barriers for holes were compared with 18 photoemission values from three groups, mostly of simple oxides on GaN. A change of insulator within one group's values was 0.63 eV off, against 1.03 eV for predicting no change, but among the metal oxides alone it was hardly better than predicting no change. Barriers for electrons failed the same check (1.6 eV off, no better than no change), and oxynitrides, the interface's own dipole and the other properties are unchecked.", "properties": {"barrier for holes": {"bar": "missed, with an error in a change of 0.63 eV, where 0.5 was allowed and predicting no change gives 1.03", "least_change_taken_as_resolved": "0.65 eV"}}, "failed": {"barrier for electrons": "an error in a change of 1.63 eV, against a bar of 0.50 and 1.60 for predicting no change"}}, "known_limit": "Against 12 measured cases on GaN and SiC, ten of this method's conduction edges were within about 0.8 eV, as often high as low. MgO's was about 3 eV too low, and that of an oxide of Al and Ti 1.5 eV too high. So a change in the barrier for electrons between insulators was no better than predicting none.", "caveats": ["By our own rule, a cell is partly crystallised if its cations' strongest Bragg peak is over half a perfect crystal's. Glassy ones have 0.15 to 0.4 of it, and some lie between.", "The hybrid's gaps of these glasses can miss those of real films by about 2 eV either way. Silica's is 9.9 eV against a measured 8.9 (Afanas'ev and Stesmans, 2000), and MgO's barriers on GaN are 2.3 eV for holes and 0.1 for electrons, against a measured 1.2 and 2.8 (Supardan and colleagues, 2019)."], "quench_ps": 13.8, "partly_crystallised": false, "strongest_bragg_peak_of_the_cations": 0.275, "barriers_ev": {"electrons": -0.089, "holes": 2.788}, "r2scan_gap_at_one_k_point_ev": 1.612, "largest_force_left_ev_angstrom": 0.264, "structure_from_learned_potential": {"lattice_angstrom": [[9.228, 5.328, 0.0], [-9.228, 5.328, 0.0], [0.0, 0.0, 47.163]], "sites_fractional": [["Si", 0.9969, 0.497, 0.5796], ["Si", 0.1649, 0.8346, 0.5826], ["Si", 0.9978, 0.001, 0.58], ["Si", 0.1648, 0.3314, 0.5798], ["Si", 0.3299, 0.6648, 0.584], ["Si", 0.33, 0.1662, 0.582], ["Si", 0.4991, 0.4974, 0.5821], ["Si", 0.6692, 0.8367, 0.5807], ["Si", 0.4995, 0.0015, 0.5837], ["Si", 0.6675, 0.3342, 0.5814], ["Si", 0.8323, 0.6626, 0.581], ["Si", 0.8304, 0.1664, 0.5803], ["C", 0.1655, 0.6666, 0.5688], ["C", 0.3323, 0.0005, 0.5688], ["C", 0.165, 0.1649, 0.5672], ["C", 0.3325, 0.5006, 0.5685], ["C", 0.4981, 0.8322, 0.5694], ["C", 0.4988, 0.3311, 0.5683], ["C", 0.6669, 0.6668, 0.5685], ["C", 0.8332, 0.0018, 0.5668], ["C", 0.665, 0.1668, 0.5682], ["C", 0.8321, 0.499, 0.5668], ["C", 0.9973, 0.8329, 0.5684], ["C", 0.9981, 0.3318, 0.5671], ["Si", 0.1671, 0.6671, 0.5283], ["Si", 0.3334, 0.0002, 0.5285], ["Si", 0.1667, 0.1661, 0.5274], ["Si", 0.3335, 0.5008, 0.5282], ["Si", 0.499, 0.8329, 0.5287], ["Si", 0.4996, 0.3325, 0.5281], ["Si", 0.6666, 0.6666, 0.5281], ["Si", 0.8332, 0.0003, 0.5272], ["Si", 0.6658, 0.1664, 0.528], ["Si", 0.8329, 0.4998, 0.5273], ["Si", 0.9996, 0.8332, 0.528], ["Si", 0.9995, 0.333, 0.5273], ["C", 0.1667, 0.5, 0.5144], ["C", 0.3333, 0.8333, 0.5144], ["C", 0.1667, 1.0, 0.5144], ["C", 0.3333, 0.3333, 0.5144], ["C", 0.5, 0.6667, 0.5144], ["C", 0.5, 0.1667, 0.5144], ["C", 0.6667, 0.5, 0.5144], ["C", 0.8333, 0.8333, 0.5144], ["C", 0.6667, 1.0, 0.5144], ["C", 0.8333, 0.3333, 0.5144], ["C", 0.0, 0.6667, 0.5144], ["C", 0.0, 0.1667, 0.5144], ["Si", 0.1667, 0.5, 0.4743], ["Si", 0.3333, 0.8333, 0.4743], ["Si", 0.1667, 1.0, 0.4743], ["Si", 0.3333, 0.3333, 0.4743], ["Si", 0.5, 0.6667, 0.4743], ["Si", 0.5, 0.1667, 0.4743], ["Si", 0.6667, 0.5, 0.4743], ["Si", 0.8333, 0.8333, 0.4743], ["Si", 0.6667, 1.0, 0.4743], ["Si", 0.8333, 0.3333, 0.4743], ["Si", 0.0, 0.6667, 0.4743], ["Si", 0.0, 0.1667, 0.4743], ["C", 0.1667, 0.6667, 0.4609], ["C", 0.3333, 0.0, 0.4609], ["C", 0.1667, 0.1667, 0.4609], ["C", 0.3333, 0.5, 0.4609], ["C", 0.5, 0.8333, 0.4609], ["C", 0.5, 0.3333, 0.4609], ["C", 0.6667, 0.6667, 0.4609], ["C", 0.8333, 0.0, 0.4609], ["C", 0.6667, 0.1667, 0.4609], ["C", 0.8333, 0.5, 0.4609], ["C", 0.0, 0.8333, 0.4609], ["C", 0.0, 0.3333, 0.4609], ["Si", 0.1667, 0.6667, 0.4209], ["Si", 0.3333, 0.0, 0.4209], ["Si", 0.1667, 0.1667, 0.4209], ["Si", 0.3333, 0.5, 0.4209], ["Si", 0.5, 0.8333, 0.4209], ["Si", 0.5, 0.3333, 0.4209], ["Si", 0.6667, 0.6667, 0.4209], ["Si", 0.8333, 0.0, 0.4209], ["Si", 0.6667, 0.1667, 0.4209], ["Si", 0.8333, 0.5, 0.4209], ["Si", 0.0, 0.8333, 0.4209], ["Si", 0.0, 0.3333, 0.4209], ["C", 1.0, 0.5, 0.4077], ["C", 0.1667, 0.8333, 0.4077], ["C", 0.0, 0.0, 0.4077], ["C", 0.1667, 0.3333, 0.4077], ["C", 0.3333, 0.6667, 0.4077], ["C", 0.3333, 0.1667, 0.4077], ["C", 0.5, 0.5, 0.4077], ["C", 0.6667, 0.8333, 0.4077], ["C", 0.5, 1.0, 0.4077], ["C", 0.6667, 0.3333, 0.4077], ["C", 0.8333, 0.6667, 0.4077], ["C", 0.8333, 0.1667, 0.4077], ["Si", 1.0, 0.5, 0.3675], ["Si", 0.1667, 0.8333, 0.3675], ["Si", 0.0, 0.0, 0.3675], ["Si", 0.1667, 0.3333, 0.3675], ["Si", 0.3333, 0.6667, 0.3675], ["Si", 0.3333, 0.1667, 0.3675], ["Si", 0.5, 0.5, 0.3675], ["Si", 0.6667, 0.8333, 0.3675], ["Si", 0.5, 1.0, 0.3675], ["Si", 0.6667, 0.3333, 0.3675], ["Si", 0.8333, 0.6667, 0.3675], ["Si", 0.8333, 0.1667, 0.3675], ["C", 0.1667, 0.6667, 0.3541], ["C", 0.3333, 0.0, 0.3541], ["C", 0.1667, 0.1667, 0.3541], ["C", 0.3333, 0.5, 0.3541], ["C", 0.5, 0.8333, 0.3541], ["C", 0.5, 0.3333, 0.3541], ["C", 0.6667, 0.6667, 0.3541], ["C", 0.8333, 0.0, 0.3541], ["C", 0.6667, 0.1667, 0.3541], ["C", 0.8333, 0.5, 0.3541], ["C", 0.0, 0.8333, 0.3541], ["C", 0.0, 0.3333, 0.3541], ["H", 0.1667, 0.6667, 0.3314], ["H", 0.3333, 0.0, 0.3314], ["H", 0.1667, 0.1667, 0.3314], ["H", 0.3333, 0.5, 0.3314], ["H", 0.5, 0.8333, 0.3314], ["H", 0.5, 0.3333, 0.3314], ["H", 0.6667, 0.6667, 0.3314], ["H", 0.8333, 0.0, 0.3314], ["H", 0.6667, 0.1667, 0.3314], ["H", 0.8333, 0.5, 0.3314], ["H", 0.0, 0.8333, 0.3314], ["H", 0.0, 0.3333, 0.3314], ["Si", 0.0077, 0.5036, 1.0], ["Si", 0.167, 0.8374, 0.9958], ["Si", 0.0013, 0.0039, 0.0001], ["Si", 0.1643, 0.3355, 0.0009], ["Si", 0.3391, 0.6734, 1.0], ["Si", 0.3314, 0.1706, 0.9982], ["Si", 0.5001, 0.5, 0.0086], ["Si", 0.6707, 0.8414, 0.9978], ["Si", 0.5084, 0.0035, 0.9974], ["Si", 0.668, 0.3321, 0.9993], ["Si", 0.8318, 0.6632, 0.9977], ["Si", 0.8373, 0.1709, 0.0007], ["C", 0.1718, 0.6724, 0.0126], ["C", 0.337, 0.0037, 0.0108], ["C", 0.1682, 0.1706, 0.0138], ["C", 0.3338, 0.5029, 0.014], ["C", 0.5042, 0.8366, 0.0128], ["C", 0.5011, 0.3336, 0.0138], ["C", 0.6678, 0.6704, 0.0122], ["C", 0.8335, 0.0019, 0.0136], ["C", 0.669, 0.1681, 0.0136], ["C", 0.8362, 0.5007, 0.0124], ["C", 0.9983, 0.8323, 0.0121], ["C", 0.001, 0.3362, 0.0145], ["Si", 0.1677, 0.6688, 0.0527], ["Si", 0.3335, 0.0, 0.0517], ["Si", 0.1666, 0.1666, 0.0533], ["Si", 0.3326, 0.5005, 0.0544], ["Si", 0.5009, 0.8349, 0.0528], ["Si", 0.4999, 0.332, 0.0541], ["Si", 0.6682, 0.6689, 0.0536], ["Si", 0.8329, 0.0002, 0.0532], ["Si", 0.667, 0.1666, 0.0531], ["Si", 0.8346, 0.5004, 0.0527], ["Si", 0.0002, 0.8327, 0.0523], ["Si", 0.9995, 0.3333, 0.0538], ["C", 0.1667, 0.5, 0.0666], ["C", 0.3333, 0.8333, 0.0666], ["C", 0.1667, 1.0, 0.0666], ["C", 0.3333, 0.3333, 0.0666], ["C", 0.5, 0.6667, 0.0666], ["C", 0.5, 0.1667, 0.0666], ["C", 0.6667, 0.5, 0.0666], ["C", 0.8333, 0.8333, 0.0666], ["C", 0.6667, 1.0, 0.0666], ["C", 0.8333, 0.3333, 0.0666], ["C", 0.0, 0.6667, 0.0666], ["C", 0.0, 0.1667, 0.0666], ["Si", 0.1667, 0.5, 0.1068], ["Si", 0.3333, 0.8333, 0.1068], ["Si", 0.1667, 1.0, 0.1068], ["Si", 0.3333, 0.3333, 0.1068], ["Si", 0.5, 0.6667, 0.1068], ["Si", 0.5, 0.1667, 0.1068], ["Si", 0.6667, 0.5, 0.1068], ["Si", 0.8333, 0.8333, 0.1068], ["Si", 0.6667, 1.0, 0.1068], ["Si", 0.8333, 0.3333, 0.1068], ["Si", 0.0, 0.6667, 0.1068], ["Si", 0.0, 0.1667, 0.1068], ["C", 0.1667, 0.6667, 0.1201], ["C", 0.3333, 0.0, 0.1201], ["C", 0.1667, 0.1667, 0.1201], ["C", 0.3333, 0.5, 0.1201], ["C", 0.5, 0.8333, 0.1201], ["C", 0.5, 0.3333, 0.1201], ["C", 0.6667, 0.6667, 0.1201], ["C", 0.8333, 0.0, 0.1201], ["C", 0.6667, 0.1667, 0.1201], ["C", 0.8333, 0.5, 0.1201], ["C", 0.0, 0.8333, 0.1201], ["C", 0.0, 0.3333, 0.1201], ["Si", 0.1667, 0.6667, 0.1602], ["Si", 0.3333, 0.0, 0.1602], ["Si", 0.1667, 0.1667, 0.1602], ["Si", 0.3333, 0.5, 0.1602], ["Si", 0.5, 0.8333, 0.1602], ["Si", 0.5, 0.3333, 0.1602], ["Si", 0.6667, 0.6667, 0.1602], ["Si", 0.8333, 0.0, 0.1602], ["Si", 0.6667, 0.1667, 0.1602], ["Si", 0.8333, 0.5, 0.1602], ["Si", 0.0, 0.8333, 0.1602], ["Si", 0.0, 0.3333, 0.1602], ["C", 1.0, 0.5, 0.1734], ["C", 0.1667, 0.8333, 0.1734], ["C", 0.0, 0.0, 0.1734], ["C", 0.1667, 0.3333, 0.1734], ["C", 0.3333, 0.6667, 0.1734], ["C", 0.3333, 0.1667, 0.1734], ["C", 0.5, 0.5, 0.1734], ["C", 0.6667, 0.8333, 0.1734], ["C", 0.5, 1.0, 0.1734], ["C", 0.6667, 0.3333, 0.1734], ["C", 0.8333, 0.6667, 0.1734], ["C", 0.8333, 0.1667, 0.1734], ["Si", 1.0, 0.5, 0.2135], ["Si", 0.1667, 0.8333, 0.2135], ["Si", 0.0, 0.0, 0.2135], ["Si", 0.1667, 0.3333, 0.2135], ["Si", 0.3333, 0.6667, 0.2135], ["Si", 0.3333, 0.1667, 0.2135], ["Si", 0.5, 0.5, 0.2135], ["Si", 0.6667, 0.8333, 0.2135], ["Si", 0.5, 1.0, 0.2135], ["Si", 0.6667, 0.3333, 0.2135], ["Si", 0.8333, 0.6667, 0.2135], ["Si", 0.8333, 0.1667, 0.2135], ["C", 0.1667, 0.6667, 0.2269], ["C", 0.3333, 0.0, 0.2269], ["C", 0.1667, 0.1667, 0.2269], ["C", 0.3333, 0.5, 0.2269], ["C", 0.5, 0.8333, 0.2269], ["C", 0.5, 0.3333, 0.2269], ["C", 0.6667, 0.6667, 0.2269], ["C", 0.8333, 0.0, 0.2269], ["C", 0.6667, 0.1667, 0.2269], ["C", 0.8333, 0.5, 0.2269], ["C", 0.0, 0.8333, 0.2269], ["C", 0.0, 0.3333, 0.2269], ["H", 0.1667, 0.6667, 0.2496], ["H", 0.3333, 0.0, 0.2496], ["H", 0.1667, 0.1667, 0.2496], ["H", 0.3333, 0.5, 0.2496], ["H", 0.5, 0.8333, 0.2496], ["H", 0.5, 0.3333, 0.2496], ["H", 0.6667, 0.6667, 0.2496], ["H", 0.8333, 0.0, 0.2496], ["H", 0.6667, 0.1667, 0.2496], ["H", 0.8333, 0.5, 0.2496], ["H", 0.0, 0.8333, 0.2496], ["H", 0.0, 0.3333, 0.2496], ["Sr", 0.7592, 0.7312, 0.7661], ["Ti", 0.576, 0.9142, 0.7125], ["O", 0.8408, 0.6446, 0.6162], ["O", 0.1568, 0.8376, 0.6166], ["O", 0.6869, 0.8392, 0.7259], ["Sr", 0.1262, 0.4538, 0.6518], ["O", 0.0252, 0.2988, 0.8562], ["O", 0.1568, 0.8371, 0.9619], ["O", 0.2998, 0.4606, 0.9214], ["Sr", 0.5266, 0.6737, 0.6458], ["O", 0.1566, 0.0355, 0.8928], ["O", 0.0277, 0.8459, 0.7784], ["O", 0.6853, 0.5937, 0.67], ["Ti", 0.7382, 0.0427, 0.9388], ["Ti", 0.2551, 0.0607, 0.7044], ["O", 0.7841, 0.8884, 0.6703], ["O", 0.8967, 0.765, 0.7119], ["O", 0.7049, 0.1008, 0.6995], ["O", 0.1401, 0.0647, 0.7307], ["Ti", 0.1982, 0.529, 0.9427], ["O", 0.8526, 0.0105, 0.9147], ["O", 0.2953, 0.3557, 0.6616], ["O", 0.6872, 0.3523, 0.6161], ["Sr", 0.3302, 0.864, 0.6495], ["O", 0.2533, 0.8922, 0.7088], ["O", 0.8468, 0.175, 0.9659], ["O", 0.0298, 0.5059, 0.9656], ["O", 0.9788, 0.4767, 0.6146], ["Ti", 0.4064, 0.4503, 0.7939], ["Sr", 0.5859, 0.7214, 0.8353], ["Ti", 0.0743, 0.3852, 0.7474], ["Sr", 0.9633, 0.0431, 0.8661], ["O", 0.5379, 0.005, 0.9636], ["Sr", 0.2619, 0.4986, 0.8748], ["O", 0.4389, 0.2342, 0.7069], ["Ti", 0.4393, 0.9197, 0.8366], ["O", 0.4454, 0.7674, 0.6901], ["O", 0.5051, 0.4948, 0.6158], ["Sr", 0.514, 0.3345, 0.6521], ["O", 0.334, 0.1934, 0.9645], ["Sr", 0.6764, 0.1299, 0.7803], ["O", 0.3209, 0.7184, 0.8424], ["Sr", 0.9611, 0.8423, 0.9341], ["O", 0.5019, 0.9234, 0.7454], ["O", 0.4182, 0.9958, 0.8037], ["Sr", 0.8391, 0.4473, 0.9334], ["O", 0.7521, 0.369, 0.6718], ["Sr", 0.5511, 0.5984, 0.9389], ["O", 0.1883, 0.0558, 0.6686], ["Sr", 0.346, 0.1818, 0.8554], ["Sr", 0.151, 0.7869, 0.8823], ["O", 0.827, 0.1551, 0.6155], ["O", 0.9978, 0.1679, 0.6593], ["O", 0.5941, 0.5476, 0.7273], ["O", 0.7028, 0.1571, 0.9146], ["Sr", 0.1545, 0.1928, 0.9332], ["Sr", 0.0338, 0.6465, 0.7127], ["Ti", 0.7603, 0.2917, 0.7047], ["Sr", 0.9494, 0.095, 0.7081], ["O", 0.5013, 0.0064, 0.6176], ["O", 0.3871, 0.4279, 0.8315], ["Sr", 0.266, 0.8613, 0.7642], ["Ti", 0.5295, 0.3585, 0.7363], ["O", 0.8194, 0.3461, 0.8108], ["O", 0.6756, 0.4063, 0.8537], ["Ti", 0.7819, 0.4864, 0.8209], ["O", 0.5947, 0.4045, 0.911], ["O", 0.4137, 0.3101, 0.768], ["O", 0.1659, 0.3608, 0.9673], ["Ti", 0.0003, 0.8358, 0.8159], ["O", 0.8357, 0.8378, 0.8208], ["O", 0.2181, 0.4, 0.7827], ["O", 0.6526, 0.322, 0.9658], ["O", 0.1321, 0.0152, 0.8283], ["O", 0.1915, 0.3738, 0.7238], ["O", 0.0048, 0.0195, 0.9667], ["O", 0.6737, 0.5183, 0.797], ["Ti", 0.6871, 0.5327, 0.8839], ["O", 0.5034, 0.6392, 0.7847], ["Ti", 0.1838, 0.2029, 0.6416], ["O", 0.3482, 0.6631, 0.965], ["Sr", 0.1293, 0.134, 0.7777], ["O", 0.9721, 0.6506, 0.8287], ["O", 0.939, 0.2005, 0.7605], ["Sr", 0.4764, 0.1419, 0.9326], ["O", 0.3134, 0.1753, 0.6169], ["O", 0.8737, 0.6441, 0.8959], ["O", 0.4077, 0.0039, 0.8669], ["O", 0.1405, 0.5843, 0.9105], ["Sr", 0.0894, 0.4765, 0.8164], ["Sr", 0.986, 0.828, 0.6507], ["O", 0.6764, 0.8473, 0.963], ["Ti", 0.8453, 0.0246, 0.6369], ["O", 0.1532, 0.3181, 0.6141], ["Sr", 0.3947, 0.6126, 0.7364], ["O", 0.6952, 0.8582, 0.6154], ["O", 0.1447, 0.5862, 0.7547], ["O", 0.6816, 0.3208, 0.7389], ["O", 0.8039, 0.6436, 0.9636], ["O", 0.6332, 0.9775, 0.8364], ["O", 0.3208, 0.6596, 0.6191], ["Sr", 0.7582, 0.2111, 0.8639], ["O", 0.5932, 0.6347, 0.8825], ["Ti", 0.8522, 0.5002, 0.6375], ["Ti", 0.7305, 0.7223, 0.6973], ["O", 0.9482, 0.3801, 0.7141], ["O", 0.0059, 0.6117, 0.6623], ["O", 0.9913, 0.0096, 0.6162]]}, "structure_after_r2scan": {"lattice_angstrom": [[9.228, 5.328, 0.0], [-9.228, 5.328, 0.0], [0.0, 0.0, 47.163]], "sites_fractional": [["Si", 0.9962, 0.4953, 0.5792], ["Si", 0.163, 0.8325, 0.5825], ["Si", 0.9961, 0.9981, 0.5798], ["Si", 0.1633, 0.3289, 0.58], ["Si", 0.3279, 0.6629, 0.5837], ["Si", 0.3286, 0.1644, 0.5816], ["Si", 0.4976, 0.496, 0.582], ["Si", 0.6672, 0.8339, 0.5802], ["Si", 0.498, 0.9994, 0.5834], ["Si", 0.6657, 0.3322, 0.5807], ["Si", 0.8311, 0.6609, 0.5808], ["Si", 0.8292, 0.1642, 0.5802], ["C", 0.164, 0.6651, 0.5687], ["C", 0.3309, 0.9985, 0.5688], ["C", 0.1634, 0.1631, 0.5672], ["C", 0.3308, 0.4983, 0.5686], ["C", 0.4967, 0.8304, 0.5693], ["C", 0.4974, 0.3299, 0.5682], ["C", 0.6656, 0.6647, 0.5684], ["C", 0.8319, 0.9997, 0.5668], ["C", 0.664, 0.1649, 0.5681], ["C", 0.8314, 0.4975, 0.5667], ["C", 0.9961, 0.8308, 0.5683], ["C", 0.9973, 0.3299, 0.5672], ["Si", 0.1668, 0.6667, 0.5282], ["Si", 0.3332, 0.9999, 0.5285], ["Si", 0.1663, 0.1658, 0.5274], ["Si", 0.3331, 0.5003, 0.5283], ["Si", 0.4988, 0.8324, 0.5286], ["Si", 0.4994, 0.3323, 0.528], ["Si", 0.6665, 0.6662, 0.528], ["Si", 0.8331, 0.0, 0.5272], ["Si", 0.6657, 0.1661, 0.5279], ["Si", 0.8328, 0.4996, 0.5272], ["Si", 0.9993, 0.8329, 0.5278], ["Si", 0.9994, 0.3326, 0.5273], ["C", 0.1667, 0.5, 0.5144], ["C", 0.3333, 0.8333, 0.5144], ["C", 0.1667, 1.0, 0.5144], ["C", 0.3333, 0.3333, 0.5144], ["C", 0.5, 0.6667, 0.5144], ["C", 0.5, 0.1667, 0.5144], ["C", 0.6667, 0.5, 0.5144], ["C", 0.8333, 0.8333, 0.5144], ["C", 0.6667, 1.0, 0.5144], ["C", 0.8333, 0.3333, 0.5144], ["C", 0.0, 0.6667, 0.5144], ["C", 0.0, 0.1667, 0.5144], ["Si", 0.1667, 0.5, 0.4743], ["Si", 0.3333, 0.8333, 0.4743], ["Si", 0.1667, 1.0, 0.4743], ["Si", 0.3333, 0.3333, 0.4743], ["Si", 0.5, 0.6667, 0.4743], ["Si", 0.5, 0.1667, 0.4743], ["Si", 0.6667, 0.5, 0.4743], ["Si", 0.8333, 0.8333, 0.4743], ["Si", 0.6667, 1.0, 0.4743], ["Si", 0.8333, 0.3333, 0.4743], ["Si", 0.0, 0.6667, 0.4743], ["Si", 0.0, 0.1667, 0.4743], ["C", 0.1667, 0.6667, 0.4609], ["C", 0.3333, 0.0, 0.4609], ["C", 0.1667, 0.1667, 0.4609], ["C", 0.3333, 0.5, 0.4609], ["C", 0.5, 0.8333, 0.4609], ["C", 0.5, 0.3333, 0.4609], ["C", 0.6667, 0.6667, 0.4609], ["C", 0.8333, 0.0, 0.4609], ["C", 0.6667, 0.1667, 0.4609], ["C", 0.8333, 0.5, 0.4609], ["C", 0.0, 0.8333, 0.4609], ["C", 0.0, 0.3333, 0.4609], ["Si", 0.1667, 0.6667, 0.4209], ["Si", 0.3333, 0.0, 0.4209], ["Si", 0.1667, 0.1667, 0.4209], ["Si", 0.3333, 0.5, 0.4209], ["Si", 0.5, 0.8333, 0.4209], ["Si", 0.5, 0.3333, 0.4209], ["Si", 0.6667, 0.6667, 0.4209], ["Si", 0.8333, 0.0, 0.4209], ["Si", 0.6667, 0.1667, 0.4209], ["Si", 0.8333, 0.5, 0.4209], ["Si", 0.0, 0.8333, 0.4209], ["Si", 0.0, 0.3333, 0.4209], ["C", 1.0, 0.5, 0.4077], ["C", 0.1667, 0.8333, 0.4077], ["C", 0.0, 0.0, 0.4077], ["C", 0.1667, 0.3333, 0.4077], ["C", 0.3333, 0.6667, 0.4077], ["C", 0.3333, 0.1667, 0.4077], ["C", 0.5, 0.5, 0.4077], ["C", 0.6667, 0.8333, 0.4077], ["C", 0.5, 1.0, 0.4077], ["C", 0.6667, 0.3333, 0.4077], ["C", 0.8333, 0.6667, 0.4077], ["C", 0.8333, 0.1667, 0.4077], ["Si", 1.0, 0.5, 0.3675], ["Si", 0.1667, 0.8333, 0.3675], ["Si", 0.0, 0.0, 0.3675], ["Si", 0.1667, 0.3333, 0.3675], ["Si", 0.3333, 0.6667, 0.3675], ["Si", 0.3333, 0.1667, 0.3675], ["Si", 0.5, 0.5, 0.3675], ["Si", 0.6667, 0.8333, 0.3675], ["Si", 0.5, 1.0, 0.3675], ["Si", 0.6667, 0.3333, 0.3675], ["Si", 0.8333, 0.6667, 0.3675], ["Si", 0.8333, 0.1667, 0.3675], ["C", 0.1667, 0.6667, 0.3541], ["C", 0.3333, 0.0, 0.3541], ["C", 0.1667, 0.1667, 0.3541], ["C", 0.3333, 0.5, 0.3541], ["C", 0.5, 0.8333, 0.3541], ["C", 0.5, 0.3333, 0.3541], ["C", 0.6667, 0.6667, 0.3541], ["C", 0.8333, 0.0, 0.3541], ["C", 0.6667, 0.1667, 0.3541], ["C", 0.8333, 0.5, 0.3541], ["C", 0.0, 0.8333, 0.3541], ["C", 0.0, 0.3333, 0.3541], ["H", 0.1667, 0.6667, 0.3314], ["H", 0.3333, 0.0, 0.3314], ["H", 0.1667, 0.1667, 0.3314], ["H", 0.3333, 0.5, 0.3314], ["H", 0.5, 0.8333, 0.3314], ["H", 0.5, 0.3333, 0.3314], ["H", 0.6667, 0.6667, 0.3314], ["H", 0.8333, 0.0, 0.3314], ["H", 0.6667, 0.1667, 0.3314], ["H", 0.8333, 0.5, 0.3314], ["H", 0.0, 0.8333, 0.3314], ["H", 0.0, 0.3333, 0.3314], ["Si", 0.0075, 0.5022, 0.001], ["Si", 0.1683, 0.8363, 0.9949], ["Si", 0.0018, 0.0012, 0.9996], ["Si", 0.1645, 0.3336, 0.0017], ["Si", 0.3384, 0.672, 1.0], ["Si", 0.3325, 0.1721, 0.9984], ["Si", 0.5013, 0.4997, 0.0095], ["Si", 0.6707, 0.8391, 0.9976], ["Si", 0.5083, 0.004, 0.997], ["Si", 0.6685, 0.3331, 0.9999], ["Si", 0.8328, 0.6628, 0.998], ["Si", 0.8379, 0.1701, 0.001], ["C", 0.1723, 0.6725, 0.0125], ["C", 0.3373, 0.0037, 0.0099], ["C", 0.1675, 0.1683, 0.0136], ["C", 0.3346, 0.5023, 0.014], ["C", 0.5042, 0.8368, 0.0121], ["C", 0.5014, 0.3331, 0.0142], ["C", 0.6686, 0.6699, 0.0124], ["C", 0.8346, 0.0009, 0.0131], ["C", 0.6692, 0.1675, 0.0133], ["C", 0.8368, 0.5006, 0.0127], ["C", 0.0005, 0.8318, 0.0116], ["C", 0.0012, 0.3347, 0.0149], ["Si", 0.1679, 0.6692, 0.0527], ["Si", 0.3335, 0.9999, 0.0515], ["Si", 0.1662, 0.166, 0.0532], ["Si", 0.3326, 0.5002, 0.0546], ["Si", 0.5009, 0.835, 0.0526], ["Si", 0.4999, 0.3319, 0.0543], ["Si", 0.668, 0.6686, 0.0539], ["Si", 0.8329, 0.9999, 0.0529], ["Si", 0.667, 0.1664, 0.053], ["Si", 0.8348, 0.5002, 0.0529], ["Si", 0.0007, 0.8324, 0.0521], ["Si", 0.9993, 0.3327, 0.054], ["C", 0.1667, 0.5, 0.0666], ["C", 0.3333, 0.8333, 0.0666], ["C", 0.1667, 1.0, 0.0666], ["C", 0.3333, 0.3333, 0.0666], ["C", 0.5, 0.6667, 0.0666], ["C", 0.5, 0.1667, 0.0666], ["C", 0.6667, 0.5, 0.0666], ["C", 0.8333, 0.8333, 0.0666], ["C", 0.6667, 1.0, 0.0666], ["C", 0.8333, 0.3333, 0.0666], ["C", 0.0, 0.6667, 0.0666], ["C", 0.0, 0.1667, 0.0666], ["Si", 0.1667, 0.5, 0.1068], ["Si", 0.3333, 0.8333, 0.1068], ["Si", 0.1667, 1.0, 0.1068], ["Si", 0.3333, 0.3333, 0.1068], ["Si", 0.5, 0.6667, 0.1068], ["Si", 0.5, 0.1667, 0.1068], ["Si", 0.6667, 0.5, 0.1068], ["Si", 0.8333, 0.8333, 0.1068], ["Si", 0.6667, 1.0, 0.1068], ["Si", 0.8333, 0.3333, 0.1068], ["Si", 0.0, 0.6667, 0.1068], ["Si", 0.0, 0.1667, 0.1068], ["C", 0.1667, 0.6667, 0.1201], ["C", 0.3333, 0.0, 0.1201], ["C", 0.1667, 0.1667, 0.1201], ["C", 0.3333, 0.5, 0.1201], ["C", 0.5, 0.8333, 0.1201], ["C", 0.5, 0.3333, 0.1201], ["C", 0.6667, 0.6667, 0.1201], ["C", 0.8333, 0.0, 0.1201], ["C", 0.6667, 0.1667, 0.1201], ["C", 0.8333, 0.5, 0.1201], ["C", 0.0, 0.8333, 0.1201], ["C", 0.0, 0.3333, 0.1201], ["Si", 0.1667, 0.6667, 0.1602], ["Si", 0.3333, 0.0, 0.1602], ["Si", 0.1667, 0.1667, 0.1602], ["Si", 0.3333, 0.5, 0.1602], ["Si", 0.5, 0.8333, 0.1602], ["Si", 0.5, 0.3333, 0.1602], ["Si", 0.6667, 0.6667, 0.1602], ["Si", 0.8333, 0.0, 0.1602], ["Si", 0.6667, 0.1667, 0.1602], ["Si", 0.8333, 0.5, 0.1602], ["Si", 0.0, 0.8333, 0.1602], ["Si", 0.0, 0.3333, 0.1602], ["C", 1.0, 0.5, 0.1734], ["C", 0.1667, 0.8333, 0.1734], ["C", 0.0, 0.0, 0.1734], ["C", 0.1667, 0.3333, 0.1734], ["C", 0.3333, 0.6667, 0.1734], ["C", 0.3333, 0.1667, 0.1734], ["C", 0.5, 0.5, 0.1734], ["C", 0.6667, 0.8333, 0.1734], ["C", 0.5, 1.0, 0.1734], ["C", 0.6667, 0.3333, 0.1734], ["C", 0.8333, 0.6667, 0.1734], ["C", 0.8333, 0.1667, 0.1734], ["Si", 1.0, 0.5, 0.2135], ["Si", 0.1667, 0.8333, 0.2135], ["Si", 0.0, 0.0, 0.2135], ["Si", 0.1667, 0.3333, 0.2135], ["Si", 0.3333, 0.6667, 0.2135], ["Si", 0.3333, 0.1667, 0.2135], ["Si", 0.5, 0.5, 0.2135], ["Si", 0.6667, 0.8333, 0.2135], ["Si", 0.5, 1.0, 0.2135], ["Si", 0.6667, 0.3333, 0.2135], ["Si", 0.8333, 0.6667, 0.2135], ["Si", 0.8333, 0.1667, 0.2135], ["C", 0.1667, 0.6667, 0.2269], ["C", 0.3333, 0.0, 0.2269], ["C", 0.1667, 0.1667, 0.2269], ["C", 0.3333, 0.5, 0.2269], ["C", 0.5, 0.8333, 0.2269], ["C", 0.5, 0.3333, 0.2269], ["C", 0.6667, 0.6667, 0.2269], ["C", 0.8333, 0.0, 0.2269], ["C", 0.6667, 0.1667, 0.2269], ["C", 0.8333, 0.5, 0.2269], ["C", 0.0, 0.8333, 0.2269], ["C", 0.0, 0.3333, 0.2269], ["H", 0.1667, 0.6667, 0.2496], ["H", 0.3333, 0.0, 0.2496], ["H", 0.1667, 0.1667, 0.2496], ["H", 0.3333, 0.5, 0.2496], ["H", 0.5, 0.8333, 0.2496], ["H", 0.5, 0.3333, 0.2496], ["H", 0.6667, 0.6667, 0.2496], ["H", 0.8333, 0.0, 0.2496], ["H", 0.6667, 0.1667, 0.2496], ["H", 0.8333, 0.5, 0.2496], ["H", 0.0, 0.8333, 0.2496], ["H", 0.0, 0.3333, 0.2496], ["Sr", 0.7574, 0.7314, 0.7677], ["Ti", 0.5566, 0.8938, 0.7173], ["O", 0.8383, 0.6419, 0.6163], ["O", 0.1527, 0.8335, 0.6166], ["O", 0.6984, 0.854, 0.7278], ["Sr", 0.1214, 0.4467, 0.6516], ["O", 0.0132, 0.2906, 0.8552], ["O", 0.1662, 0.8344, 0.9605], ["O", 0.2916, 0.4535, 0.9202], ["Sr", 0.5195, 0.6708, 0.6458], ["O", 0.146, 0.0426, 0.8935], ["O", 0.0264, 0.8647, 0.7774], ["O", 0.6659, 0.5841, 0.6715], ["Ti", 0.7255, 0.0602, 0.9389], ["Ti", 0.2602, 0.0561, 0.7043], ["O", 0.7714, 0.8814, 0.6698], ["O", 0.8875, 0.7625, 0.7097], ["O", 0.6645, 0.0823, 0.7024], ["O", 0.1352, 0.0636, 0.727], ["Ti", 0.1918, 0.5184, 0.9442], ["O", 0.829, 0.0239, 0.9124], ["O", 0.2865, 0.3431, 0.6624], ["O", 0.6836, 0.3492, 0.6154], ["Sr", 0.3268, 0.8667, 0.6488], ["O", 0.251, 0.885, 0.712], ["O", 0.8484, 0.177, 0.966], ["O", 0.0297, 0.5015, 0.9668], ["O", 0.9782, 0.4745, 0.6144], ["Ti", 0.4459, 0.4515, 0.7993], ["Sr", 0.5833, 0.7241, 0.8406], ["Ti", 0.031, 0.3668, 0.7432], ["Sr", 0.9535, 0.0388, 0.8646], ["O", 0.5385, 0.0095, 0.9623], ["Sr", 0.2291, 0.496, 0.8754], ["O", 0.4499, 0.2288, 0.7075], ["Ti", 0.4338, 0.9179, 0.8422], ["O", 0.4427, 0.7407, 0.6951], ["O", 0.5027, 0.4941, 0.6159], ["Sr", 0.508, 0.3291, 0.6512], ["O", 0.3364, 0.2015, 0.9647], ["Sr", 0.6612, 0.0957, 0.7877], ["O", 0.3445, 0.7207, 0.8458], ["Sr", 0.8738, 0.8386, 0.932], ["O", 0.4818, 0.886, 0.7517], ["O", 0.3957, 0.9806, 0.8091], ["Sr", 0.8463, 0.4625, 0.9352], ["O", 0.742, 0.3568, 0.6697], ["Sr", 0.5315, 0.576, 0.9401], ["O", 0.2021, 0.0444, 0.6674], ["Sr", 0.3296, 0.1692, 0.8569], ["Sr", 0.1681, 0.8184, 0.9075], ["O", 0.827, 0.1518, 0.6156], ["O", 0.9945, 0.1511, 0.6596], ["O", 0.5853, 0.5523, 0.7286], ["O", 0.7078, 0.1883, 0.9165], ["Sr", 0.149, 0.1873, 0.9337], ["Sr", 0.0195, 0.6413, 0.7127], ["Ti", 0.7418, 0.2789, 0.7026], ["Sr", 0.9299, 0.0704, 0.7073], ["O", 0.4997, 0.0037, 0.6174], ["O", 0.4353, 0.4349, 0.8371], ["Sr", 0.251, 0.8455, 0.7682], ["Ti", 0.5377, 0.364, 0.7361], ["O", 0.8027, 0.3277, 0.812], ["O", 0.7156, 0.4435, 0.8545], ["Ti", 0.7889, 0.486, 0.8184], ["O", 0.6045, 0.4211, 0.911], ["O", 0.4251, 0.3046, 0.7673], ["O", 0.1665, 0.3564, 0.9678], ["Ti", 0.0034, 0.84, 0.815], ["O", 0.8299, 0.819, 0.8221], ["O", 0.2576, 0.4015, 0.7909], ["O", 0.6526, 0.3272, 0.9664], ["O", 0.1238, 0.022, 0.8278], ["O", 0.1735, 0.347, 0.7313], ["O", 0.0053, 0.0087, 0.9658], ["O", 0.6685, 0.4995, 0.7938], ["Ti", 0.7113, 0.5558, 0.8856], ["O", 0.5213, 0.6415, 0.79], ["Ti", 0.179, 0.1932, 0.6413], ["O", 0.3457, 0.6585, 0.9648], ["Sr", 0.1467, 0.155, 0.7737], ["O", 0.9802, 0.6454, 0.8186], ["O", 0.9286, 0.2115, 0.7665], ["Sr", 0.4841, 0.1666, 0.9327], ["O", 0.3121, 0.1724, 0.6164], ["O", 0.8933, 0.6588, 0.8995], ["O", 0.4087, 0.0064, 0.8731], ["O", 0.125, 0.5712, 0.9131], ["Sr", 0.0695, 0.4384, 0.8118], ["Sr", 0.9799, 0.8227, 0.6515], ["O", 0.6759, 0.8408, 0.9626], ["Ti", 0.8382, 0.0156, 0.6363], ["O", 0.1499, 0.3117, 0.6144], ["Sr", 0.3733, 0.5851, 0.7458], ["O", 0.6916, 0.8522, 0.6151], ["O", 0.1162, 0.5591, 0.7554], ["O", 0.709, 0.3566, 0.7354], ["O", 0.8027, 0.6422, 0.9641], ["O", 0.631, 0.986, 0.8376], ["O", 0.3175, 0.658, 0.6189], ["Sr", 0.7604, 0.2218, 0.8659], ["O", 0.6419, 0.679, 0.8887], ["Ti", 0.8482, 0.4945, 0.6363], ["Ti", 0.7122, 0.7135, 0.6985], ["O", 0.9378, 0.3526, 0.7079], ["O", 0.9963, 0.6036, 0.663], ["O", 0.9876, 0.0026, 0.616]]}, "definitions": "The barrier for holes is the channel's valence edge less the insulator's, and that for electrons is the insulator's conduction edge less the channel's. By our own rule, the glass's valence edge passes over one filled level for every 20 anions, which in oxides usually puts it 0.2 to 0.7 eV under the highest, and with nitrogen can put it further. Its conduction edge passes over up to as many empty levels that are spread over fewer than ten atoms.", "run_times": ["r²SCAN and HSE06 on the channel's crystal (8 atoms): 8 s on 16 vCPUs (Intel Xeon).", "melt, quench and vibrations of the glass with PET-MAD, 6 runs (103 atoms): 1,849 to 2,406 s each on 4 vCPUs (AMD EPYC).", "r²SCAN relaxation of the glass in the DFT code, 6 runs (103 atoms): 170 to 1,278 s each on 16 vCPUs (AMD EPYC, Intel Xeon).", "levels of the glass in the DFT code, once with HSE06 and twice with dielectric-dependent PBE0, 6 runs (103 atoms): 339 to 687 s each on 16 vCPUs (AMD EPYC, Intel Xeon).", "melt and quench of the insulator on the channel with PET-MAD, 10 runs (276 atoms): 1,218 to 10,679 s each on 16 vCPUs (AMD EPYC).", "r²SCAN relaxation of the stack in the DFT code, 10 runs (372 atoms): 248 to 856 s each on 16 vCPUs (AMD EPYC, Intel Xeon)."]}